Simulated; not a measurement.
{"formula": "Ta2C", "space_group": "Pnma", "property": "plasma frequency and Fermi velocity", "method": {"name": "r²SCAN", "program": "The DFT code and BoltzTraP2 26.3.1", "known_error": "In our tests on 28 metals, its plasma frequencies missed the measured ones by 13% in the median and were mostly too high, most of all in the magnets Fe and FeSn, at 1.7 and 2.6 times the measured."}, "notes": ["BoltzTraP2 interpolated the bands from 1440 irreducible k-points. The sums over the Fermi surface are at 300 K, without spin–orbit coupling. The plasma frequency is Drude's, unscreened. All electrons are taken to have one mean free path λ, which isn't calculated. Correlations that make electrons heavier are left out."], "structure": {"cell": {"a": 10.912, "b": 3.072, "c": 4.934}, "sites": [["Ta", "4c", 0.0456, 0.25, 0.2501], ["Ta", "4c", 0.2043, 0.25, 0.7357], ["C", "4c", 0.3772, 0.25, 0.4908]], "relaxed_in": "r²SCAN", "starting_structure": "a calculated one from the Alexandria database"}, "values": {"plasma_frequency_eV": 2.79, "rms_fermi_velocity_1e5_m_per_s": 4.87, "resistivity_times_mean_free_path_1e-16_ohm_m2": 33.3, "lowest_plasma_frequency_eV": 2.46, "highest_plasma_frequency_eV": 3.19, "resistivity_times_mean_free_path_along_best_axis_1e-16_ohm_m2": 26.2, "resistivity_times_mean_free_path_along_worst_axis_1e-16_ohm_m2": 40.5}, "ground_state": {"method": "r²SCAN", "program": "dft", "energy_above_hull_meV_per_atom": 10, "magnetic_order": "none"}, "notes_on_the_results": {"notes": ["The plasma frequency is 3.19 eV along c, 2.67 along a and 2.46 along b, with a root mean square of 2.79.", "The resistivity times λ is 26.2 × 10⁻¹⁶ Ω m² along c, 36.6 along a and 40.5 along b, with a harmonic mean of 33.3.", "The remaining notes are on the crystal's structure and ground state.", "The crystal lies 10 meV per atom above another structure of this formula, a measured one (COD 8101059) in space group P-3m1."]}, "run_times": {"this_property": ["r²SCAN single point with band energies, 7 runs (12 atoms, 264 k-points): from 10 s (bands at 96 k-points) to 30 s (bands at 1,440 k-points) on 16 vCPUs (AMD EPYC), summing to 1.7 min.", "BoltzTraP2, band interpolation and Boltzmann transport, 4 runs (12 atoms): from 4 s (8 bands, 228 irreducible k-points) to 11 s (6 bands, 1,440 irreducible k-points) on 4 vCPUs (Intel Xeon), summing to 25 s.", "Together these used 29 vCPU-minutes."]}}